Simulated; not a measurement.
{"series": "Ions by the loss of NH2 from HfClₙ(NH2)2, in the gas", "what_changes": "the number of Cl ligands, n", "about": "These values are gathered from the members' own records, and the series may have further members that aren't given here. A pair of members is compared in the methods that have both. The methods disagree on it if two put it in opposite orders, each by more than any stated margin, and it's otherwise too close to tell if one is within that margin. Signs are counted likewise. A percentage is null where the mean size is within the margin. Agreement between methods doesn't show that they're right.", "quantities": [{"quantity": "the threshold at 0 K of dissociative attachment, with the electron on what is lost, in eV", "methods_and_checks": ["A threshold is the least energy that an electron has to bring for the parts at rest, with no barrier or resonance calculated, and a negative one means that the step gives out energy. Single points in PySCF, in a triple-zeta basis with diffuse functions (quadruple zeta for CCSD(T)), on ωB97X-D3(BJ) structures, with a shared spin–orbit shift and, unless the value is vertical, zero-point energy. A member may never have been made. Each ion has the lowest form that any start reached. Other isomers weren't searched for, and may lie lower. Thresholds of attachment aren't checked against measurements."], "members": [{"member": "e⁻ + Hf(NH2)2 → Hf(NH2) + NH2⁻", "ωB97M-V": 3.75, "PBE0-D3(BJ)": 3.81, "r²SCAN-D4": 3.64, "B2GP-PLYP-D3(BJ)": 3.83, "CCSD(T)": 3.75}, {"member": "e⁻ + HfCl(NH2)2 → HfCl(NH2) + NH2⁻", "ωB97M-V": 3.69, "PBE0-D3(BJ)": 3.94, "r²SCAN-D4": 4.04, "B2GP-PLYP-D3(BJ)": 3.79, "CCSD(T)": 3.58}, {"member": "e⁻ + HfCl2(NH2)2 → HfCl2(NH2) + NH2⁻", "ωB97M-V": 3.96, "PBE0-D3(BJ)": 3.95, "r²SCAN-D4": 3.9, "B2GP-PLYP-D3(BJ)": 3.98, "CCSD(T)": 3.86}], "agreement": {"margin": 0.05, "all methods": {"on_each_member's_sign": {"agree": 3, "disagree": 0}, "on_each_pair's_order": {"agree": 1, "disagree": 2}}, "PBE0-D3(BJ) against ωB97M-V": {"on_each_member's_sign": {"agree": 3, "disagree": 0}, "on_each_pair's_order": {"agree": 1, "disagree": 1, "too_close_to_tell": 1}, "mean_difference": 0.1, "mean_absolute_difference_as_percent_of_the_mean_size": 2.8, "mean_absolute_difference_in_changes_between_members_as_percent_of_their_mean_size": 96.3}, "r²SCAN-D4 against ωB97M-V": {"on_each_member's_sign": {"agree": 3, "disagree": 0}, "on_each_pair's_order": {"agree": 1, "disagree": 2}, "mean_difference": 0.06, "mean_absolute_difference_as_percent_of_the_mean_size": 4.6, "mean_absolute_difference_in_changes_between_members_as_percent_of_their_mean_size": 170.4}, "B2GP-PLYP-D3(BJ) against ωB97M-V": {"on_each_member's_sign": {"agree": 3, "disagree": 0}, "on_each_pair's_order": {"agree": 2, "disagree": 0, "too_close_to_tell": 1}, "mean_difference": 0.0667, "mean_absolute_difference_as_percent_of_the_mean_size": 1.8, "mean_absolute_difference_in_changes_between_members_as_percent_of_their_mean_size": 29.6}, "CCSD(T) against ωB97M-V": {"on_each_member's_sign": {"agree": 3, "disagree": 0}, "on_each_pair's_order": {"agree": 3, "disagree": 0}, "mean_difference": -0.07, "mean_absolute_difference_as_percent_of_the_mean_size": 1.8, "mean_absolute_difference_in_changes_between_members_as_percent_of_their_mean_size": 40.7}}}, {"quantity": "the threshold at 0 K of dissociative ionisation, in eV", "methods_and_checks": ["A threshold is the least energy that an electron has to bring for the parts at rest, with no barrier or resonance calculated, and a negative one means that the step gives out energy. Single points in PySCF, in a triple-zeta basis with diffuse functions (quadruple zeta for CCSD(T)), on ωB97X-D3(BJ) structures, with a shared spin–orbit shift and, unless the value is vertical, zero-point energy. A member may never have been made. Each ion has the lowest form that any start reached. Other isomers weren't searched for, and may lie lower. The check that follows covers only the members that are marked as within it. On 16 measured thresholds of dissociative ionisation (of halomethanes, three hydrides and three carbonyls), ωB97M-V is off by a mean of 0.25 eV (2.1%), which passes the limit of 3% that was set beforehand, as do its trends."], "members": [{"member": "e⁻ + Hf(NH2)2 → Hf(NH2)⁺ + NH2 + 2 e⁻", "note": "In ωB97M-V, Hf(NH2)⁺ is a mixture of spins (⟨S²⟩ is 0.18, against 0.00 for a pure singlet), and no energy is corrected for that.", "ωB97M-V": 10.67, "PBE0-D3(BJ)": 10.6, "r²SCAN-D4": 10.39, "B2GP-PLYP-D3(BJ)": 10.75, "CCSD(T)": 10.79}, {"member": "e⁻ + HfCl(NH2)2 → HfCl(NH2)⁺ + NH2 + 2 e⁻", "ωB97M-V": 11.36, "PBE0-D3(BJ)": 11.23, "r²SCAN-D4": 11.26, "B2GP-PLYP-D3(BJ)": 11.3, "CCSD(T)": 11.38}, {"member": "e⁻ + HfCl2(NH2)2 → HfCl2(NH2)⁺ + NH2 + 2 e⁻", "ωB97M-V": 11.72, "PBE0-D3(BJ)": 11.58, "r²SCAN-D4": 11.55, "B2GP-PLYP-D3(BJ)": 11.71, "CCSD(T)": 11.71}], "agreement": {"margin": 0.05, "all methods": {"on_each_member's_sign": {"agree": 3, "disagree": 0}, "on_each_pair's_order": {"agree": 3, "disagree": 0}}, "PBE0-D3(BJ) against ωB97M-V": {"on_each_member's_sign": {"agree": 3, "disagree": 0}, "on_each_pair's_order": {"agree": 3, "disagree": 0}, "mean_difference": -0.113, "mean_absolute_difference_as_percent_of_the_mean_size": 1.0, "mean_absolute_difference_in_changes_between_members_as_percent_of_their_mean_size": 6.7}, "r²SCAN-D4 against ωB97M-V": {"on_each_member's_sign": {"agree": 3, "disagree": 0}, "on_each_pair's_order": {"agree": 3, "disagree": 0}, "mean_difference": -0.183, "mean_absolute_difference_as_percent_of_the_mean_size": 1.6, "mean_absolute_difference_in_changes_between_members_as_percent_of_their_mean_size": 17.1}, "B2GP-PLYP-D3(BJ) against ωB97M-V": {"on_each_member's_sign": {"agree": 3, "disagree": 0}, "on_each_pair's_order": {"agree": 3, "disagree": 0}, "mean_difference": 0.00333, "mean_absolute_difference_as_percent_of_the_mean_size": 0.4, "mean_absolute_difference_in_changes_between_members_as_percent_of_their_mean_size": 13.3}, "CCSD(T) against ωB97M-V": {"on_each_member's_sign": {"agree": 3, "disagree": 0}, "on_each_pair's_order": {"agree": 3, "disagree": 0}, "mean_difference": 0.0433, "mean_absolute_difference_as_percent_of_the_mean_size": 0.4, "mean_absolute_difference_in_changes_between_members_as_percent_of_their_mean_size": 12.4}}}, {"quantity": "the threshold at 0 K of dissociative attachment, with the electron on what remains, in eV", "methods_and_checks": ["A threshold is the least energy that an electron has to bring for the parts at rest, with no barrier or resonance calculated, and a negative one means that the step gives out energy. Single points in PySCF, in a triple-zeta basis with diffuse functions (quadruple zeta for CCSD(T)), on ωB97X-D3(BJ) structures, with a shared spin–orbit shift and, unless the value is vertical, zero-point energy. A member may never have been made. Each ion has the lowest form that any start reached. Other isomers weren't searched for, and may lie lower. Thresholds of attachment aren't checked against measurements."], "members": [{"member": "e⁻ + HfCl(NH2)2 → HfCl(NH2)⁻ + NH2", "ωB97M-V": 3.72, "PBE0-D3(BJ)": 3.78, "r²SCAN-D4": 3.87, "B2GP-PLYP-D3(BJ)": 3.74, "CCSD(T)": 3.63}, {"member": "e⁻ + HfCl2(NH2)2 → HfCl2(NH2)⁻ + NH2", "ωB97M-V": 3.69, "PBE0-D3(BJ)": 3.67, "r²SCAN-D4": 3.69, "B2GP-PLYP-D3(BJ)": 3.65, "CCSD(T)": 3.49}], "agreement": {"margin": 0.05, "all methods": {"on_each_member's_sign": {"agree": 2, "disagree": 0}, "on_each_pair's_order": {"agree": 0, "disagree": 0, "too_close_to_tell": 1}}, "PBE0-D3(BJ) against ωB97M-V": {"on_each_member's_sign": {"agree": 2, "disagree": 0}, "on_each_pair's_order": {"agree": 0, "disagree": 0, "too_close_to_tell": 1}, "mean_difference": 0.02, "mean_absolute_difference_as_percent_of_the_mean_size": 1.1, "mean_absolute_difference_in_changes_between_members_as_percent_of_their_mean_size": null}, "r²SCAN-D4 against ωB97M-V": {"on_each_member's_sign": {"agree": 2, "disagree": 0}, "on_each_pair's_order": {"agree": 0, "disagree": 0, "too_close_to_tell": 1}, "mean_difference": 0.075, "mean_absolute_difference_as_percent_of_the_mean_size": 2.0, "mean_absolute_difference_in_changes_between_members_as_percent_of_their_mean_size": null}, "B2GP-PLYP-D3(BJ) against ωB97M-V": {"on_each_member's_sign": {"agree": 2, "disagree": 0}, "on_each_pair's_order": {"agree": 0, "disagree": 0, "too_close_to_tell": 1}, "mean_difference": -0.01, "mean_absolute_difference_as_percent_of_the_mean_size": 0.8, "mean_absolute_difference_in_changes_between_members_as_percent_of_their_mean_size": null}, "CCSD(T) against ωB97M-V": {"on_each_member's_sign": {"agree": 2, "disagree": 0}, "on_each_pair's_order": {"agree": 0, "disagree": 0, "too_close_to_tell": 1}, "mean_difference": -0.145, "mean_absolute_difference_as_percent_of_the_mean_size": 3.9, "mean_absolute_difference_in_changes_between_members_as_percent_of_their_mean_size": null}}}]}